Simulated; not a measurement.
{"formula": "RbCaPuCl6", "space_group": "P-31c", "property": "orbital make-up of the electronic states", "method": {"name": "r²SCAN+U (U = 1 eV on Pu), with Löwdin's projections of the states", "program": "dft", "known_error": "We haven't tested it with a U on an f shell, and without a U another choice of orbitals often changes a share by 10 to 60% of itself, and typically moves a centre by 0.1 eV, or by 0.3 for an early metal's d and 0.7 for a metal's p."}, "notes": ["The DFT code projects the states on free atoms' orbitals, made orthogonal by Löwdin's method, and our own script averages over energy, so counts and shares are approximate.", "A shell's centre is the mean energy of the middle 80% of its filled states, over all its element's atoms, and its marks are the means around their 10% and 90% points. Its count includes its share of the bonds, so a formally empty shell has one too.", "Energies are from the valence-band top, and states are counted down to −12 eV, or −17 for Rb 4p, Pu 6d and Cl 3p. A shell may have gaps between its marks, so its centre is a mean and needn't be a level. Weight in a distant band can pull a mark far out, and the centre too.", "The U lowers the filled states of the shell that it acts on and raises the empty ones, so these figures depend on its size.", "In reality the 5f states of Pu are much changed by spin–orbit coupling and by correlation, which are left out, so their figures are only a rough guide.", "The shares of the highest filled and the lowest empty state are means over any states that are degenerate with them. Those within 0.3 eV can differ, since a flatter band nearby can outweigh that state.", "The rest of the states lies in shells that aren't named, such as most elements' outer s, or in no orbital, as between the atoms. Most metals' empty p shells aren't projected on, so their neighbours' counts and shares take in part of that weight.", "The empty d shell of Ca is projected on for the shares, and not for the counts.", "The d shells of Ca and Pu are wide enough to take in part of the neighbours' states, so their weight in the filled states can be too high.", "These states are calculated without spin–orbit coupling, which would split Rb 4p.", "The remaining notes are on the crystal's structure and ground state.", "With spin–orbit coupling a gap in r²SCAN+U is usually too narrow, so it needn't be nearer the real one than the gap without.", "r²SCAN+U can choose the wrong magnetic order, or give one to a crystal that really has none."], "caution": "The crystal's structure or ground state is in some doubt; see the notes after the results.", "structure": {"cell": {"a": 7.209, "c": 13.918}, "sites": [["Rb", "2b", 0, 0, 0], ["Ca", "2c", "1/3", "2/3", 0.25], ["Pu", "2d", "2/3", "1/3", 0.25], ["Cl", "12i", 0, 0.371, 0.6408]], "relaxed_in": "r²SCAN+U (U = 1 eV on Pu)", "starting_structure": "a calculated one from the Alexandria database"}, "values": {"filled_shells": {"Rb 4p": {"electrons_per_atom": 6.0, "centre_eV": -9.93, "lower_mark_eV": -10.0, "upper_mark_eV": -9.9}, "Pu 6d": {"electrons_per_atom": 1.8, "centre_eV": null, "lower_mark_eV": null, "upper_mark_eV": -2.7}, "Pu 5f": {"electrons_per_atom": 5.2, "centre_eV": -0.55, "lower_mark_eV": -2.3, "upper_mark_eV": 0.0}, "Cl 3p": {"electrons_per_atom": 5.6, "centre_eV": -2.69, "lower_mark_eV": -3.5, "upper_mark_eV": -2.1}}, "shares_within_0.3_eV_of_the_valence_band_top_percent": {"Pu 5f": 92, "Cl 3p": 7, "the rest": 1}, "shares_within_0.3_eV_of_the_conduction_band_bottom_percent": {"Pu 5f": 92, "Cl 3p": 6, "the rest": 1}, "shares_of_the_highest_filled_state_percent": {"Pu 5f": 98, "Cl 3p": 1}, "shares_of_the_lowest_empty_state_percent": {"Pu 5f": 93, "Cl 3p": 4, "Ca 3d": 1, "the rest": 1}, "other_spins_edge_below_the_valence_band_top_eV": 1.96, "other_spins_edge_above_the_conduction_band_bottom_eV": 1.67, "top_and_bottom_have_opposite_spins": false}, "ground_state": {"method": "r²SCAN+U", "program": "dft", "energy_above_hull_meV_per_atom": 19, "magnetic_order": "ferromagnetic", "kind_of_order_is_decided_in_this_method": false}, "notes_on_the_results": {"notes": ["Part of Pu 6d lies far down, among the s bands, which pull its lower mark down to −14.9 eV, and can pull its centre too, which comes out at −5.79 eV, so neither is given as a value.", "The highest energy at which Rb 4p holds most of the states is −9.91 eV, and the next band begins 6.05 eV above that.", "The remaining notes are on the crystal's structure and ground state.", "The ground state's moments on plutonium are the spins alone, without the orbital moments that spin–orbit coupling brings. The real moments on plutonium, and their order, may be quite different, or they may vanish.", "The magnetic order is undecided, since the lowest states are too close to rank with confidence. The spins lie 7.2 Å or more apart and hardly couple, so they would be paramagnetic at all but the lowest temperatures.", "An order of the f orbitals strains the crystal by up to 0.3% and shifts atoms by up to 0.03 Å, which is averaged out in the structure that is given.", "The electrons with a U may settle in several states, and this is the lowest that a search found in this cell."]}, "run_times": {"this_property": ["r²SCAN+U single point with density of states, 2 runs (18 atoms, 48 k-points, 324-point k-mesh for the density of states, spin-polarised): 2.8 to 3.0 min each on 16 vCPUs (Intel Xeon).", "Of these, the runs added for the analysis of the shells (methods run: r²SCAN+U) used 48 vCPU-minutes.", "Of these, the runs added for the analysis of the band edges (methods run: r²SCAN+U) used 45 vCPU-minutes.", "A calculation may also rest on runs that weren't added for it."]}}